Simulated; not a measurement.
{"formula": "LaYAl3", "space_group": "Cmcm", "property": "optical response and colour of a metal", "method": {"name": "r²SCAN", "program": "dft", "known_error": "In our tests on 21 metals, its reflectance near 633 nm missed the measured one by 4 percentage points in the median, but by 19 to 28 in copper, TiN and AuAl₂, and in an earlier test by 38 in VN."}, "notes": ["The spectrum is that of independent particles, without local fields or spin–orbit coupling. The free electrons' damping isn't calculated, but taken as 0.1 eV. The transitions between bands are smeared by 0.1 eV, and their lifetimes, which would smooth peaks and dips, are left out.", "A reflectance is a flat surface's at normal incidence, and the colour is that of its mirror reflection in daylight. They and ε are means over polarisations. The film is free-standing and has that mean ε, and the sunlight is AM1.5G. The sphere is far smaller than the wavelength, and a value for a range is a mean over photon energy. The dip is the lowest clear local minimum from 390 to 750 nm, and its place is only rough.", "r²SCAN misplaces the f levels of La, so the transitions from or to them are unreliable.", "The lowest plasmon is taken as the first energy at which ε₁ rises through zero with an ε₂ under 2, or under 5 if that zero is sharp. The strongest peak of energy loss can lie far higher. Over 8 eV ε₁ often grazes zero, so the plasmon can be many eV wide, and another zero could have counted. Its energy hasn't been tested against measurement."], "structure": {"cell": {"a": 4.441, "b": 26.592, "c": 4.356}, "sites": [["La", "4c", 0, 0.0748, 0.25], ["Y", "4c", 0, 0.7956, 0.25], ["Al", "4c", 0, 0.3783, 0.25], ["Al", "4c", 0, 0.4755, 0.25], ["Al", "4c", 0, 0.6765, 0.25]], "relaxed_in": "r²SCAN", "starting_structure": "a calculated one from the Alexandria database"}, "values": {"unscreened_plasma_energy_of_free_electrons_eV": 2.56, "least_unscreened_plasma_energy_over_polarisations_eV": 1.81, "polarisation_of_plasmon_and_onset": "along c", "lowest_plasmon_eV": 12.62, "interband_onset_eV": null, "reflectance_percent": {"450 nm": 49, "550 nm": 46, "633 nm": 46, "650 nm": 47}, "permittivity_at_633_nm": {"ε1": 1.9, "ε2": 14}, "dip_in_reflectance": {"wavelength_nm": 520, "reflectance_percent": 45}, "interband_ε2": {"0.5 eV": 40, "0.75 eV": 47, "1 eV": 26, "1.25 eV": 22, "1.5 eV": 22, "2 eV": 14, "3 eV": 10, "5 eV": 10}, "colour_CIELAB": {"L*": 74, "a*": 2, "b*": -2, "C*": 3}, "sunlight_absorbed_by_an_opaque_piece_percent": 48, "daylight_through_a_10_nm_film_percent": 31, "width_of_hyperbolic_range_eV": 0.0, "absorption_of_a_small_sphere_in_water_um2_per_um3": {"400 to 700 nm": 19, "700 to 1350 nm": 6.3}, "mean_interband_ε2_from_800_to_2500_nm": 32}, "ground_state": {"method": "r²SCAN", "program": "dft", "energy_above_hull_meV_per_atom": 48, "magnetic_order": "none"}, "notes_on_the_results": {"notes": ["The free electrons' plasma energy is 2.56 eV (2.5 along a, 1.8 along b and 3.2 along c). The plasmon is given for light polarised along c, where the crystal conducts best. That polarisation's ε₁ first rises through zero at 0.51 eV, but with an ε₂ of 34 that is too damped to count as a plasmon. The lowest zero that is sharp, or has little loss, is the plasmon at 12.62 eV.", "Up to 8 eV, the mean ε₂ of the transitions between bands has local peaks of 50 at 0.7 eV and 11 at 4.6 eV. For light polarised along c, the ε₂ of the transitions between bands is already over 1 at 0.3 eV, the lowest energy that is looked at, so no onset is given. A clear window, in which it stays under 1 just above the plasmon, is looked for only where the plasmon lies under 5 eV.", "The absorption of a small sphere of it in water has no strong, clear peak between 0.5 and 5 eV, but rises to 52 μm² per μm³ by 5 eV. The sphere's plasmon needs ε₁ near −3.5 and a small ε₂.", "From 2.88 eV to 3.86 eV, ε₁ is negative for one polarisation and positive for another, and that is the widest of several such stretches. But to count as hyperbolic it has to be larger in size than ε₂ in both, and no such range is 0.05 eV wide. Within that stretch it comes nearest at 3.56 eV, where ε is 1.6 + 8.7i along a, 1.1 + 8.0i along b and −1.4 + 7.9i along c."]}, "run_times": {"this_property": ["r²SCAN single point with independent-particle optics (10 atoms, 240 k-points, 137 bands, k·p interpolation between the k-points): 1.9 min on 4 vCPUs (AMD EPYC)."]}}